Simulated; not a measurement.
{"formula": "C32H30N6O6V2", "space_group": "P-1", "property": "spin–orbit splittings at the band edges", "method": {"name": "r²SCAN with spin–orbit coupling", "program": "dft", "known_error": "In our tests on 11 semiconductors with no atom heavier than tellurium, r²SCAN's split-off energies were typically 5% under the measured ones (in Carrier and Wei, arXiv:cond-mat/0403409), while its gaps are usually too narrow, and its spin splittings have had only one test against measurement (Sakano et al., arXiv:1205.3005)."}, "notes": ["The bands, and so the gap, were made self-consistent with spin–orbit coupling, with no atom moved.", "The crystal has an inversion, which with time reversal keeps every level twofold, so no band's spins are split.", "Coordinates of k are in the reciprocal axes of the conventional cell.", "The remaining notes are on the crystal's structure and ground state.", "In a crystal of molecules, the gap in r²SCAN+rVV10 was typically 35 to 45% narrower than by G₀W₀ in our tests."], "values": {"r²SCAN_gap_without_the_coupling_eV": 2.1, "r²SCAN_gap_with_the_coupling_eV": 2.1, "valence_top_at": "near k = (0.5, 0, −0.46)", "conduction_bottom_at": "zone-boundary point k = (0, 0.5, −0.5)", "valence_spin_splitting_meV": 0, "valence_spin_splitting_coefficient_α_eV_Å": 0, "conduction_spin_splitting_meV": 0, "conduction_spin_splitting_coefficient_α_eV_Å": 0}, "structure": {"cell": {"a": 6.494, "b": 9.997, "c": 11.687, "alpha": 98.42, "beta": 101.59, "gamma": 101.95}, "sites": [["N", "2i", 0.1273, 0.2505, 0.0686], ["N", "2i", 0.2397, 0.1077, 0.2458], ["N", "2i", 0.2803, 0.3884, 0.2994], ["H", "2i", 0.0411, 0.6106, 0.9898], ["H", "2i", 0.0141, 0.9183, 0.2069], ["H", "2i", 0.1764, 0.8142, 0.4433], ["H", "2i", 0.1432, 0.551, 0.2692], ["H", "2i", 0.1735, 0.344, 0.5654], ["H", "2i", 0.1966, 0.4605, 0.8723], ["H", "2i", 0.1795, 0.9817, 0.0773], ["H", "2i", 0.2003, 0.6001, 0.5818], ["H", "2i", 0.273, 0.9138, 0.2895], ["H", "2i", 0.3992, 0.175, 0.425], ["H", "2i", 0.423, 0.8384, 0.67], ["H", "2i", 0.4594, 0.0517, 0.1439], ["H", "2i", 0.4374, 0.8287, 0.0083], ["H", "2i", 0.5077, 0.3512, 0.8659], ["H", "2i", 0.4931, 0.7341, 0.3564], ["V", "2i", 0.037, 0.7805, 0.7906], ["C", "2i", 0.0248, 0.8995, 0.5727], ["C", "2i", 0.0753, 0.9933, 0.3943], ["C", "2i", 0.0936, 0.3441, 1], ["C", "2i", 0.0986, 0.897, 0.4677], ["C", "2i", 0.1504, 0.9754, 0.2808], ["C", "2i", 0.2242, 0.3813, 0.9241], ["C", "2i", 0.2889, 0.1878, 0.062], ["C", "2i", 0.2941, 0.5247, 0.305], ["C", "2i", 0.2995, 0.0745, 0.1314], ["C", "2i", 0.3269, 0.4193, 0.604], ["C", "2i", 0.3411, 0.5604, 0.611], ["C", "2i", 0.398, 0.3203, 0.9212], ["C", "2i", 0.43, 0.2216, 0.9899], ["C", "2i", 0.4283, 0.1932, 0.3387], ["C", "2i", 0.4582, 0.3463, 0.3406], ["C", "2i", 0.4871, 0.6244, 0.3533], ["O", "2i", 0.0467, 0.7976, 0.6327], ["O", "2i", 0.1561, 0.6549, 0.8126], ["O", "2i", 0.1993, 0.9266, 0.8688]], "relaxed_in": "r²SCAN+rVV10", "starting_structure": "a measured one from the Crystallography Open Database"}, "ground_state": {"method": "r²SCAN+rVV10", "program": "dft", "energy_above_hull_meV_per_atom": 196, "magnetic_order": "none"}, "notes_on_the_results": {"notes": ["Without the coupling, neither edge is a threefold level that lies clear of the other bands, so no split-off energy is given."]}, "run_times": {"this_property": ["r²SCAN single point, 2 runs (76 atoms): 10 s (18 k-points) and 43 s (72 k-points) on 16 vCPUs (Intel Xeon).", "r²SCAN single point with band energies, 2 runs (76 atoms, 18 k-points): 43 s (bands at 59 k-points) and 86 s (bands at 87 k-points) on 16 vCPUs (Intel Xeon).", "r²SCAN+SOC single point with band energies (76 atoms, 18 k-points, with a search for the band edges over many further k-points): 53 s on 16 vCPUs (Intel Xeon).", "Together these used 63 vCPU-minutes."]}}